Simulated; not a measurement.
{"formula": "CsSrMoF6", "space_group": "Imma", "property": "relaxed structure and formation energy", "method": {"name": "r²SCAN+U (U = 2.7 eV on Mo)", "program": "dft", "known_error": "On oxides and halides with a U in our tests, it missed measured formation enthalpies by 0.03 eV per atom and volumes by 1% on average. Its competing phases and elements may have used any of our builds. Put on one zero, their energies agreed within 0.13 meV per atom in nine of ten, but about one magnetic run in fifty ended in another state."}, "notes": ["The hull is built from a list of measured and predicted phases of these elements, in the same method. Most of those were relaxed by a learned potential and then loosely by DFT, which in a few left the potential's cell as it was.", "The energies of the metals with a U, and of O₂, F₂ and Cl₂, each have a shift that is fitted to measured formation enthalpies.", "In our tests on fluorides of Cr and Co, the method favoured the metal's higher valence by about 0.2 eV per metal atom, which bears on the energy above the hull.", "A label such as F1 counts that element's sites, in the structure's order.", "The formation energy is relative to bcc Cs, fcc Sr (ferromagnetic in r²SCAN, unlike the real metal; the moments lower that metal by about 8 meV per Sr atom), Mo's fitted energy and F₂'s fitted energy.", "Our list of phases has no other structure of this formula, so none was compared.", "The gap in r²SCAN+U may be too narrow, but a U on Mo or W can also open a gap in a crystal that is really a metal.", "r²SCAN+U can choose the wrong magnetic order, or give one to a crystal that really has none."], "caution": "Some of these results are doubtful; see the notes after them.", "values": {"formation_energy_eV_per_atom": -3.338, "energy_above_hull_meV_per_atom": 33, "band_gap_eV": 3.8, "gap_is_direct": true, "least_direct_gap_eV": 3.8, "density_g_per_cm3": 4.23, "volume_Å3_per_atom": 18.79, "magnetic_order": "ferromagnetic", "kind_of_order_is_decided_in_this_method": false, "net_moment_μB_per_formula_unit": 3.0, "dimensions_of_bonding": 3, "is_polar": false, "nearest_neighbours_Å": {"Mo–F": 2.05, "Sr–F": 2.37, "Cs–F": 3.09}, "neighbours": {"Cs": "9 F (1 at 3.09, 4 at 3.15 and 4 at 3.26 Å) [2 more F at 3.85 Å]", "Sr": "8 F (2 at 2.37, 4 at 2.54 and 2 at 2.78 Å)", "Mo": "6 F (4 at 2.05 and 2 at 2.09 Å) [MoF₆ octahedron, angles 79 to 101°]", "F1": "2 Mo at 2.09 Å (134° apart) and 2 Sr at 2.78 Å", "F2": "2 Sr at 2.37 Å (119° apart) and 1 Cs at 3.09 Å", "F3": "1 Mo at 2.05 Å, 1 Sr at 2.54 Å and 2 Cs at 3.15 and 3.26 Å"}, "shortest_distances_of_other_pairs_Å": {"Mo–Mo": 3.85, "Sr–Mo": 3.89}, "lowest_mixture_of_other_formulas": [{"formula": "CsMoF4", "space_group": "P2_1/c", "share_of_atoms": 0.667, "formation_energy_eV_per_atom": -2.93, "structure_is_from": "Alexandria"}, {"formula": "SrF2", "space_group": "Fm-3m", "share_of_atoms": 0.333, "formation_energy_eV_per_atom": -4.254, "structure_is_from": "the Materials Project"}], "energy_above_that_mixture_meV_per_atom": 33}, "structure": {"cell": {"a": 7.692, "b": 8.159, "c": 10.779}, "sites": [["Cs", "4e", 0, 0.25, 0.6018], ["Sr", "4a", 0, 0, 0], ["Mo", "4c", 0.25, 0.25, 0.25], ["F", "4e", 0, 0.25, 0.1748], ["F", "4e", 0, 0.25, 0.8888], ["F", "16j", 0.2244, 0.0725, 0.3827]], "relaxed_in": "r²SCAN+U (U = 2.7 eV on Mo)", "before_relaxation": {"source": "a calculated one from the Alexandria database", "space_group": "Imma", "cell": {"a": 7.922, "b": 8.239, "c": 11.019}, "sites": [["Cs", "4e", 0, 0.25, 0.6055], ["Sr", "4a", 0, 0, 0], ["Mo", "4c", 0.25, 0.25, 0.25], ["F", "4e", 0, 0.25, 0.1819], ["F", "4e", 0, 0.25, 0.8907], ["F", "16j", 0.2289, 0.0706, 0.3826]]}}, "notes_on_the_results": {"notes": ["DFT reaches this structure both by itself and after a learned potential has taken the relaxation's first steps. No distortion of lower symmetry was looked for, except any that an order of spins or orbitals brings, so the crystal may be unstable against one.", "Through its 8 F, Sr shares edges with 2 Sr and 4 Mo. Through its 6 F, Mo shares edges with 4 Sr, and corners with 2 Mo (Mo–F–Mo 134°). That count leaves out Cs.", "The magnetic order is undecided, since the lowest states are too close to rank with confidence.", "The gap depends on the order: in r²SCAN+U and on the same k-points, another state, with opposed spins and no net moment, has a gap that is 0.08 eV wider.", "Occupations of the d shells' natural orbitals, out of 1 for each spin, with U = 2.7 eV on Mo: Mo, majority 0.99, 0.98 × 2, 0.25, 0.21 and minority 0.22, 0.19, 0.11, 0.08 × 2.", "The band gap is direct, at Γ. Both edges of the gap belong to the majority spin. The valence bands are as high at the zone-boundary point k = (0.5, 0, 0.5), to within 0.01 eV. Here k is in the reciprocal axes of the conventional cell."]}, "run_times": {"relaxation_and_ground_state": ["The learned potential PET-MAD, first guess at the structure, which DFT may not use (18 atoms): 14 s on 4 vCPUs (AMD EPYC).", "r²SCAN+U single point, 6 runs (18 atoms): from 9 s (3×3×3 k-mesh, light settings) to 23 s (45 k-points, spin-polarised) on 4 vCPUs (Intel Xeon), summing to 1.7 min.", "r²SCAN+U single point, 9 runs (spin-polarised): from 14 s (36 atoms, 16 k-points, light settings) to 48 s (36 atoms, 64 k-points) on 16 vCPUs (Intel Xeon), summing to 3.6 min.", "r²SCAN+U relaxation, 3 runs (18 atoms, spin-polarised): from 14 s (3×3×3 k-mesh, 2 steps) to 23 s (16 k-points, 6 steps) on 16 vCPUs (Intel Xeon), summing to 52 s.", "r²SCAN+U single point with band energies, 2 runs (18 atoms, 128 k-points, spin-polarised): 23 s (bands at 26 k-points) and 30 s (bands at 54 k-points) on 16 vCPUs (Intel Xeon).", "Together these used 93 vCPU-minutes."]}}